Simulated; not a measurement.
{"formula": "K2SeBr6", "space_group": "P4/mnc", "property": "surface energy and band edges", "of": {"face": "(1 0 0)", "termination": "half a plane of Br, with half a plane of Br at 0.65 Å and K2SeBr2 at 2.12 Å beneath it as cut"}, "method": {"name": "r²SCAN+rVV10 on a slab, with HSE06 for the band edges that are marked so", "program": "dft", "known_error": "In our tests on ten faces, ionisation energies were on average 0.4 eV off in HSE06 and 0.8 in r²SCAN, and up to 1.1 and 1.7 too low (MgO), and seven faces' affinities 0.3 and 0.4 eV off on average, and up to 0.9 and 1.2; the surface energy is untested."}, "notes": ["The cut isn't flat, but goes round some atoms.", "The cut breaks 15.6 K–Br (3.40 to 4.02 Å) bonds per nm², for the two new faces together.", "The slab is bare and stoichiometric. A learned potential (PET-OMat) chose its cut and starting positions, from which r²SCAN+rVV10 relaxed it, with its middle held. A reconstruction may have been missed.", "The remaining notes are on the crystal's structure and ground state.", "The gap of a halide in r²SCAN+rVV10 is typically 25 to 35% too narrow, by our tests."], "structure": {"cell": {"a": 7.163, "c": 10.763}, "sites": [["K", "4d", 0, 0.5, 0.25], ["Se", "2a", 0, 0, 0], ["Br", "4e", 0, 0, 0.2403], ["Br", "8h", 0.2053, 0.2957, 0]], "relaxed_in": "r²SCAN+rVV10", "starting_structure": "a calculated one from the Materials Cloud three-dimensional crystals database, as copied in the data set Massive Atomic Diversity", "slab": {"atoms": 54, "thickness_A": 21.5, "surface_cell": {"a": 7.16, "b": 10.76, "gamma": 90.0}}}, "values": {"surface_energy_J_per_m2": 0.19, "ionisation_energy_eV": 6.84, "electron_affinity_eV": 4.83, "ionisation_energy_hse06_eV": 7.08, "electron_affinity_hse06_eV": 4.61, "gap_at_face_eV": 2.0, "tensile_surface_stress_averaged_over_directions_N_per_m": 0.1, "outer_atoms_move_out_from_slab_middle_A": {"Br": -0.1}}, "ground_state": {"method": "r²SCAN+rVV10", "program": "dft", "energy_above_hull_meV_per_atom": 0, "magnetic_order": "none"}, "run_times": {"this_property": ["The learned potential PET-OMat, first guess at the structure, which DFT may not use (18 atoms): 10 s on 4 vCPUs (AMD EPYC).", "The learned potential PET-OMat, screening and relaxations of candidate slabs, 3 runs (at most 128 atoms): from 1.7 min (1 face) to 7.8 min (12 faces) on 16 vCPUs (AMD EPYC), summing to 12 min.", "r²SCAN+rVV10 relaxation in a fixed cell, 6 runs (cell with vacuum, 5 steps): from 28 s (36 atoms, 6 k-points) to 70 s (90 atoms, 3 k-points) on 16 vCPUs (AMD EPYC), summing to 4.6 min.", "r²SCAN+rVV10 single point, 7 runs (cell with vacuum): from 18 s (36 atoms, 6 k-points) to 47 s (90 atoms, 3 k-points) on 16 vCPUs, summing to 3.1 min.", "r²SCAN+rVV10 single point, 5 runs: from 14 s (18 atoms, 24 k-points) to 39 s (36 atoms, 4 k-points, cell with vacuum) on 4 vCPUs (AMD EPYC), summing to 1.9 min.", "r²SCAN+rVV10 single point with band energies, 3 runs (cell with vacuum): from 45 s (54 atoms, 6 k-points, bands at 14 k-points) to 2.0 min (90 atoms, 3 k-points, bands at 10 k-points) on 16 vCPUs (AMD EPYC), summing to 3.6 min.", "r²SCAN+rVV10 single point with band energies, 2 runs (18 atoms, bands at 1 k-point): 12 s (18 k-points) and 19 s (32 k-points) on 4 vCPUs (AMD EPYC).", "HSE06 single point (18 atoms, 32 k-points): 23 s on 32 vCPUs (AMD EPYC).", "HSE06 single point, 3 runs (cell with vacuum): from 40 s (36 atoms, 2 k-points) to 1.9 min (54 atoms, 2 k-points) on 16 vCPUs (AMD EPYC), summing to 3.6 min.", "Together these used 7.7 vCPU-hours.", "These runs were for 3 cuts of its faces together."]}}